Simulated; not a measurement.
{"series": "ZnO with n Ge on cation sites and n cation vacancies, in a cell of 48 formula units, stress-free", "what_changes": "the number n", "about": "These values are gathered from the members' own records, and the series may have further members that aren't given here. A pair of members is compared in the methods that have both. The methods disagree on it if two put it in opposite orders, each by more than any stated margin, and it's otherwise too close to tell if one is within that margin. Signs are counted likewise. A percentage is null where the mean size is within the margin. Agreement between methods doesn't show that they're right.", "quantities": [{"quantity": "the rock salt phase's energy over the wurtzite phase's, in meV per formula unit", "methods_and_checks": ["DFT, from structures that the learned potential PET-MAD proposed. Each semilocal functional has its own relaxations, and any other method is a single point on those of r²SCAN+rVV10. Rock salt's cations are always quasi-random. The nearest checks against measurements follow, for r²SCAN+rVV10. The dopant's share past which rock salt is lower than wurtzite, against where it first appears in films: 33% off on 4 values (mark 25%). This missed our marks. It's 49% against 35 to 40% in AlScN, 37% against 58% in ZnMgO, and 19% against 30% in AlCrN."], "members": [{"member": "n = 0 (Zn48O48)", "r²SCAN+rVV10": 151.7, "r²SCAN": 205.9, "PBEsol": 224.2, "LDA": 216.7, "HSE06": 263.4, "RPA@r²SCAN": 161.8}, {"member": "n = 1 (Zn46GeO48)", "r²SCAN+rVV10": 112.4, "r²SCAN": 165.9, "PBEsol": 181.6, "LDA": 170.5, "HSE06": 222.0}, {"member": "n = 2 (Zn44Ge2O48)", "r²SCAN+rVV10": 89.0, "r²SCAN": 141.1, "PBEsol": 153.8, "LDA": 139.9, "HSE06": 196.0}], "agreement": {"margin": 2.0, "all methods": {"on_each_member's_sign": {"agree": 3, "disagree": 0}, "on_each_pair's_order": {"agree": 3, "disagree": 0}}, "r²SCAN against r²SCAN+rVV10": {"on_each_member's_sign": {"agree": 3, "disagree": 0}, "on_each_pair's_order": {"agree": 3, "disagree": 0}, "mean_difference": 53.3, "mean_absolute_difference_as_percent_of_the_mean_size": 45.3, "mean_absolute_difference_in_changes_between_members_as_percent_of_their_mean_size": 3.3}, "PBEsol against r²SCAN+rVV10": {"on_each_member's_sign": {"agree": 3, "disagree": 0}, "on_each_pair's_order": {"agree": 3, "disagree": 0}, "mean_difference": 68.8, "mean_absolute_difference_as_percent_of_the_mean_size": 58.5, "mean_absolute_difference_in_changes_between_members_as_percent_of_their_mean_size": 12.3}, "LDA against r²SCAN+rVV10": {"on_each_member's_sign": {"agree": 3, "disagree": 0}, "on_each_pair's_order": {"agree": 3, "disagree": 0}, "mean_difference": 58.0, "mean_absolute_difference_as_percent_of_the_mean_size": 49.3, "mean_absolute_difference_in_changes_between_members_as_percent_of_their_mean_size": 22.5}, "HSE06 against r²SCAN+rVV10": {"on_each_member's_sign": {"agree": 3, "disagree": 0}, "on_each_pair's_order": {"agree": 3, "disagree": 0}, "mean_difference": 109.0, "mean_absolute_difference_as_percent_of_the_mean_size": 93.0, "mean_absolute_difference_in_changes_between_members_as_percent_of_their_mean_size": 7.5}}}, {"quantity": "the wurtzite phase's gap, in eV", "methods_and_checks": ["DFT, from structures that the learned potential PET-MAD proposed. Each semilocal functional has its own relaxations, and any other method is a single point on those of r²SCAN+rVV10. The gap counts a defect's level. The nearest checks against measurements follow. The HSE06 gap, against AlScN, AlBN, AlYN and ZnMgO films: 12% off on 13 values (mark 10%); the changes are 39% off; 7 of 8 go the right way. This missed our marks."], "members": [{"member": "n = 0 (Zn48O48)", "r²SCAN+rVV10": 1.21, "r²SCAN": 1.26, "PBEsol": 0.72, "LDA": 0.81, "HSE06": 2.57, "G₀W₀@r²SCAN": 3.09}, {"member": "n = 1 (Zn46GeO48)", "r²SCAN+rVV10": 1.1, "r²SCAN": 1.14, "PBEsol": 0.61, "LDA": 0.7, "HSE06": 2.39}, {"member": "n = 2 (Zn44Ge2O48)", "r²SCAN+rVV10": 1.06, "r²SCAN": 1.08, "PBEsol": 0.56, "LDA": 0.65, "HSE06": 2.34}], "agreement": {"margin": 0.03, "all methods": {"on_each_member's_sign": {"agree": 3, "disagree": 0}, "on_each_pair's_order": {"agree": 3, "disagree": 0}}, "r²SCAN against r²SCAN+rVV10": {"on_each_member's_sign": {"agree": 3, "disagree": 0}, "on_each_pair's_order": {"agree": 3, "disagree": 0}, "mean_difference": 0.0367, "mean_absolute_difference_as_percent_of_the_mean_size": 3.3, "mean_absolute_difference_in_changes_between_members_as_percent_of_their_mean_size": 20.0}, "PBEsol against r²SCAN+rVV10": {"on_each_member's_sign": {"agree": 3, "disagree": 0}, "on_each_pair's_order": {"agree": 3, "disagree": 0}, "mean_difference": -0.493, "mean_absolute_difference_as_percent_of_the_mean_size": 43.9, "mean_absolute_difference_in_changes_between_members_as_percent_of_their_mean_size": 6.7}, "LDA against r²SCAN+rVV10": {"on_each_member's_sign": {"agree": 3, "disagree": 0}, "on_each_pair's_order": {"agree": 3, "disagree": 0}, "mean_difference": -0.403, "mean_absolute_difference_as_percent_of_the_mean_size": 35.9, "mean_absolute_difference_in_changes_between_members_as_percent_of_their_mean_size": 6.7}, "HSE06 against r²SCAN+rVV10": {"on_each_member's_sign": {"agree": 3, "disagree": 0}, "on_each_pair's_order": {"agree": 3, "disagree": 0}, "mean_difference": 1.31, "mean_absolute_difference_as_percent_of_the_mean_size": 116.6, "mean_absolute_difference_in_changes_between_members_as_percent_of_their_mean_size": 53.3}}}, {"quantity": "the barrier to uniform reversal by the layered hexagonal structure, in meV per formula unit", "methods_and_checks": ["DFT, from structures that the learned potential PET-MAD proposed. Each semilocal functional has its own relaxations, and any other method is a single point on those of r²SCAN+rVV10. A barrier is its top over the starting state, so it leaves out the larger climb from any lower structure on the way. Barriers have no measured values. The nearest checks against measurements follow, for r²SCAN+rVV10. The steepest slope of a uniform reversal's energy against its polarisation, in stress-free cells, against alloy films' coercive fields: 4.0 times as large on 9 values (mark 50%). This missed our marks. In clamped AlScN it's 6 times. Films switch by nuclei and moving walls. That slope's relative changes, against those of coercive fields: the changes are 39% off; 12 of 14 go the right way. This met our marks."], "members": [{"member": "n = 0 (Zn48O48)", "r²SCAN+rVV10": 107.6, "r²SCAN": 118.8, "PBEsol": 121.7, "LDA": 124.4, "HSE06": 131.2, "RPA@r²SCAN": 106.7}, {"member": "n = 1 (Zn46GeO48)", "r²SCAN+rVV10": 92.2, "r²SCAN": 103.5, "PBEsol": 105.2, "LDA": 106.1, "HSE06": 115.7}, {"member": "n = 2 (Zn44Ge2O48)", "r²SCAN+rVV10": 79.1, "r²SCAN": 90.6, "PBEsol": 91.0, "LDA": 89.9, "HSE06": 102.5}], "agreement": {"margin": 2.0, "all methods": {"on_each_member's_sign": {"agree": 3, "disagree": 0}, "on_each_pair's_order": {"agree": 3, "disagree": 0}}, "r²SCAN against r²SCAN+rVV10": {"on_each_member's_sign": {"agree": 3, "disagree": 0}, "on_each_pair's_order": {"agree": 3, "disagree": 0}, "mean_difference": 11.3, "mean_absolute_difference_as_percent_of_the_mean_size": 12.2, "mean_absolute_difference_in_changes_between_members_as_percent_of_their_mean_size": 1.1}, "PBEsol against r²SCAN+rVV10": {"on_each_member's_sign": {"agree": 3, "disagree": 0}, "on_each_pair's_order": {"agree": 3, "disagree": 0}, "mean_difference": 13.0, "mean_absolute_difference_as_percent_of_the_mean_size": 14.0, "mean_absolute_difference_in_changes_between_members_as_percent_of_their_mean_size": 7.7}, "LDA against r²SCAN+rVV10": {"on_each_member's_sign": {"agree": 3, "disagree": 0}, "on_each_pair's_order": {"agree": 3, "disagree": 0}, "mean_difference": 13.8, "mean_absolute_difference_as_percent_of_the_mean_size": 14.9, "mean_absolute_difference_in_changes_between_members_as_percent_of_their_mean_size": 21.1}, "HSE06 against r²SCAN+rVV10": {"on_each_member's_sign": {"agree": 3, "disagree": 0}, "on_each_pair's_order": {"agree": 3, "disagree": 0}, "mean_difference": 23.5, "mean_absolute_difference_as_percent_of_the_mean_size": 25.3, "mean_absolute_difference_in_changes_between_members_as_percent_of_their_mean_size": 0.7}}}, {"quantity": "the barrier on the lowest free path found, in meV per formula unit", "methods_and_checks": ["DFT, from structures that the learned potential PET-MAD proposed. Each semilocal functional has its own relaxations, and any other method is a single point on those of r²SCAN+rVV10. A barrier is its top over the starting state, so it leaves out the larger climb from any lower structure on the way. On a free path the rows of atoms needn't reverse in step, so its barrier depends on the cell's size. The main method is r²SCAN+rVV10. The other methods have only the saddle that is highest in the main one. Barriers have no measured values. The nearest checks against measurements follow, for r²SCAN+rVV10. The steepest slope of a uniform reversal's energy against its polarisation, in stress-free cells, against alloy films' coercive fields: 4.0 times as large on 9 values (mark 50%). This missed our marks. In clamped AlScN it's 6 times. Films switch by nuclei and moving walls. That slope's relative changes, against those of coercive fields: the changes are 39% off; 12 of 14 go the right way. This met our marks."], "members": [{"member": "n = 0 (Zn48O48)", "r²SCAN+rVV10": 66.9, "r²SCAN": 61.9, "PBEsol": 59.8, "LDA": 67.2, "HSE06": 55.7}, {"member": "n = 1 (Zn46GeO48)", "r²SCAN+rVV10": 59.1, "r²SCAN": 54.2, "PBEsol": 52.1, "LDA": 59.0, "HSE06": 48.0}, {"member": "n = 2 (Zn44Ge2O48)", "r²SCAN+rVV10": 42.1, "r²SCAN": 37.1, "PBEsol": 36.3, "LDA": 42.1, "HSE06": 30.2}], "agreement": {"margin": 2.0, "all methods": {"on_each_member's_sign": {"agree": 3, "disagree": 0}, "on_each_pair's_order": {"agree": 3, "disagree": 0}}, "r²SCAN against r²SCAN+rVV10": {"on_each_member's_sign": {"agree": 3, "disagree": 0}, "on_each_pair's_order": {"agree": 3, "disagree": 0}, "mean_difference": -4.97, "mean_absolute_difference_as_percent_of_the_mean_size": 8.9, "mean_absolute_difference_in_changes_between_members_as_percent_of_their_mean_size": 0.4}, "PBEsol against r²SCAN+rVV10": {"on_each_member's_sign": {"agree": 3, "disagree": 0}, "on_each_pair's_order": {"agree": 3, "disagree": 0}, "mean_difference": -6.63, "mean_absolute_difference_as_percent_of_the_mean_size": 11.8, "mean_absolute_difference_in_changes_between_members_as_percent_of_their_mean_size": 5.2}, "LDA against r²SCAN+rVV10": {"on_each_member's_sign": {"agree": 3, "disagree": 0}, "on_each_pair's_order": {"agree": 3, "disagree": 0}, "mean_difference": 0.0667, "mean_absolute_difference_as_percent_of_the_mean_size": 0.2, "mean_absolute_difference_in_changes_between_members_as_percent_of_their_mean_size": 1.6}, "HSE06 against r²SCAN+rVV10": {"on_each_member's_sign": {"agree": 3, "disagree": 0}, "on_each_pair's_order": {"agree": 3, "disagree": 0}, "mean_difference": -11.4, "mean_absolute_difference_as_percent_of_the_mean_size": 20.3, "mean_absolute_difference_in_changes_between_members_as_percent_of_their_mean_size": 3.2}}}, {"quantity": "the polarisation that reverses by the layered hexagonal structure, in μC/cm²", "methods_and_checks": ["DFT, from structures that the learned potential PET-MAD proposed. Each semilocal functional has its own relaxations, and any other method is a single point on those of r²SCAN+rVV10. The nearest checks against measurements follow, for r²SCAN+rVV10. The polarisation, against the remanent one of AlScN, AlBN, AlYN, AlGdN, GaScN and ZnMgO films: 7% off on 15 values (mark 10%); the changes are 37% off; 6 of 6 go the right way. This met our marks."], "members": [{"member": "n = 0 (Zn48O48)", "r²SCAN+rVV10": 85.4, "r²SCAN": 84.9, "PBEsol": 85.6, "LDA": 88.3}, {"member": "n = 1 (Zn46GeO48)", "r²SCAN+rVV10": 85.1, "r²SCAN": 84.5, "PBEsol": 85.2, "LDA": 87.9}, {"member": "n = 2 (Zn44Ge2O48)", "r²SCAN+rVV10": 84.7, "r²SCAN": 84.2, "PBEsol": 84.8, "LDA": 87.3}], "agreement": {"margin": 0.3, "all methods": {"on_each_member's_sign": {"agree": 3, "disagree": 0}, "on_each_pair's_order": {"agree": 1, "disagree": 0, "too_close_to_tell": 2}}, "r²SCAN against r²SCAN+rVV10": {"on_each_member's_sign": {"agree": 3, "disagree": 0}, "on_each_pair's_order": {"agree": 1, "disagree": 0, "too_close_to_tell": 2}, "mean_difference": -0.533, "mean_absolute_difference_as_percent_of_the_mean_size": 0.6, "mean_absolute_difference_in_changes_between_members_as_percent_of_their_mean_size": 14.3}, "PBEsol against r²SCAN+rVV10": {"on_each_member's_sign": {"agree": 3, "disagree": 0}, "on_each_pair's_order": {"agree": 2, "disagree": 0, "too_close_to_tell": 1}, "mean_difference": 0.133, "mean_absolute_difference_as_percent_of_the_mean_size": 0.2, "mean_absolute_difference_in_changes_between_members_as_percent_of_their_mean_size": 14.3}, "LDA against r²SCAN+rVV10": {"on_each_member's_sign": {"agree": 3, "disagree": 0}, "on_each_pair's_order": {"agree": 2, "disagree": 0, "too_close_to_tell": 1}, "mean_difference": 2.77, "mean_absolute_difference_as_percent_of_the_mean_size": 3.3, "mean_absolute_difference_in_changes_between_members_as_percent_of_their_mean_size": 42.9}}}]}